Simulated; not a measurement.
{"formula": "BaCa3Ga2", "space_group": "Cmmm", "property": "plasma frequency and Fermi velocity", "method": {"name": "r²SCAN", "program": "The DFT code and BoltzTraP2 26.3.1", "known_error": "In our tests on 28 metals, its plasma frequencies missed the measured ones by 13% in the median and were mostly too high, most of all in the magnets Fe and FeSn, at 1.7 and 2.6 times the measured."}, "notes": ["BoltzTraP2 interpolated the bands from 600 irreducible k-points. The sums over the Fermi surface are at 300 K, without spin–orbit coupling. The plasma frequency is Drude's, unscreened. All electrons are taken to have one mean free path λ, which isn't calculated. Correlations that make electrons heavier are left out.", "These are the figures of the magnetic order that is given, and can change much with that order."], "caution": "The crystal's structure or ground state is in some doubt; see the notes after the results.", "structure": {"cell": {"a": 8.347, "b": 12.425, "c": 4.227}, "sites": [["Ba", "2a", 0, 0, 0], ["Ca", "2c", 0.5, 0, 0.5], ["Ca", "4f", 0.25, 0.25, 0.5], ["Ga", "4i", 0, 0.3064, 0]], "relaxed_in": "r²SCAN", "starting_structure": "a calculated one from the Alexandria database"}, "values": {"plasma_frequency_eV": 2.55, "rms_fermi_velocity_1e5_m_per_s": 3.43, "resistivity_times_mean_free_path_1e-16_ohm_m2": 29.5, "lowest_plasma_frequency_eV": 1.44, "highest_plasma_frequency_eV": 3.64, "resistivity_times_mean_free_path_along_best_axis_1e-16_ohm_m2": 17.9, "resistivity_times_mean_free_path_along_worst_axis_1e-16_ohm_m2": 61.8}, "ground_state": {"method": "r²SCAN", "program": "dft", "energy_above_hull_meV_per_atom": 157, "magnetic_order": "antiferromagnetic"}, "notes_on_the_results": {"notes": ["The plasma frequency is 3.64 eV along c, 2.04 along a and 1.44 along b, with a root mean square of 2.55. On their own k-mesh, these sums have 0.77 states per eV and atom at the Fermi level.", "The resistivity times λ is 17.9 × 10⁻¹⁶ Ω m² along c, 33.8 along a and 61.8 along b, with a harmonic mean of 29.5.", "The remaining notes are on the crystal's structure and ground state.", "The crystal's relaxation began in space group P6/mmm with 6 atoms in the primitive cell, and didn't keep that symmetry.", "DFT often gives a metal weak moments that the real one lacks, so this one's may not be real."]}, "run_times": {"this_property": ["r²SCAN single point with band energies, 7 runs (12 atoms, 264 k-points, spin-polarised): from 29 s (bands at 42 k-points) to 77 s (bands at 600 k-points) on 16 vCPUs (AMD EPYC), summing to 6.5 min.", "BoltzTraP2, band interpolation and Boltzmann transport, 4 runs (12 atoms, 22 bands): from 4 s (42 irreducible k-points) to 7 s (600 irreducible k-points) on 4 vCPUs (AMD EPYC), summing to 21 s.", "Together these used 1.7 vCPU-hours."]}}